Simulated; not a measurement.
{"formula": "BaV10O15", "space_group": "Cmce", "property": "electric field gradients and quadrupole couplings", "method": {"name": "r²SCAN+U (U = 1 eV on V)", "program": "dft", "known_error": "In our tests on 74 crystals, none a known magnet or with a U, 83 quadrupole couplings lay typically 10% from the measured ones, but small ones can be far off, and in four salts with nearly degenerate d orbitals Fe's Mössbauer splittings were mostly 1.6 to 3 times too large."}, "notes": ["The gradients are for atoms at rest. Vzz is the tensor's principal value of largest size. A coupling is the size of eQVzz/h, for the isotope's tabulated quadrupole moment Q (Stone, IAEA, INDC(NDS)-0833, 2021). A site's number counts its element's sites in the structure's order.", "The remaining notes are on the crystal's structure and ground state.", "In our tests on oxides, the gap in r²SCAN with a U missed measured ones by 0.5 eV on average, and was about as often too wide as too narrow.", "r²SCAN+U can choose the wrong magnetic order, or give one to a crystal that really has none."], "caution": "The crystal's structure or ground state is in some doubt; see the notes after the results.", "structure": {"cell": {"a": 11.58, "b": 10.173, "c": 9.549}, "sites": [["Ba", "4a", 0, 0, 0], ["V", "8f", 0, 0.1772, 0.3686], ["V", "16g", 0.1248, 0.0862, 0.6416], ["V", "16g", 0.2442, 0.166, 0.1187], ["O", "4b", 0.5, 0, 0], ["O", "8d", 0.26, 0, 0], ["O", "8e", 0.25, 0.3223, 0.25], ["O", "8f", 0, 0.1574, 0.7541], ["O", "16g", 0.123, 0.2381, 0.5032], ["O", "16g", 0.1257, 0.0865, 0.2578]], "relaxed_in": "r²SCAN+U (U = 1 eV on V)", "starting_structure": "a measured one from the Crystallography Open Database"}, "values": {"sites": {"Ba": {"Vzz_1e21_V_per_m2": -5.89, "asymmetry": 0.04, "isotope": "137Ba", "quadrupole_coupling_size_MHz": 33.6, "highest_NQR_line_MHz": 16.8}, "V1": {"Vzz_1e21_V_per_m2": -7.43, "asymmetry": 0.07, "Vzz_axis": "towards a neighbouring O", "isotope": "51V", "quadrupole_coupling_size_MHz": 9.35, "highest_NQR_line_MHz": 2.0}, "V2": {"Vzz_1e21_V_per_m2": -7.2, "asymmetry": 0.21, "Vzz_axis": "towards a neighbouring O", "isotope": "51V", "quadrupole_coupling_size_MHz": 9.05, "highest_NQR_line_MHz": 1.93}, "V3": {"Vzz_1e21_V_per_m2": 4.21, "asymmetry": 0.14, "isotope": "51V", "quadrupole_coupling_size_MHz": 5.3, "highest_NQR_line_MHz": 1.13}, "O1": {"Vzz_1e21_V_per_m2": 2.18, "asymmetry": 0.38, "isotope": "17O", "quadrupole_coupling_size_MHz": 1.35, "highest_NQR_line_MHz": 0.395}, "O2": {"Vzz_1e21_V_per_m2": -2.83, "asymmetry": 0.73, "isotope": "17O", "quadrupole_coupling_size_MHz": 1.75, "highest_NQR_line_MHz": 0.484}, "O3": {"Vzz_1e21_V_per_m2": -4.67, "asymmetry": 0.21, "isotope": "17O", "quadrupole_coupling_size_MHz": 2.89, "highest_NQR_line_MHz": 0.86}, "O4": {"Vzz_1e21_V_per_m2": 1.33, "asymmetry": 0.52, "isotope": "17O", "quadrupole_coupling_size_MHz": 0.826, "highest_NQR_line_MHz": 0.237}, "O5": {"Vzz_1e21_V_per_m2": -1.67, "asymmetry": 0.53, "isotope": "17O", "quadrupole_coupling_size_MHz": 1.03, "highest_NQR_line_MHz": 0.295}, "O6": {"Vzz_1e21_V_per_m2": -1.82, "asymmetry": 0.37, "isotope": "17O", "quadrupole_coupling_size_MHz": 1.13, "highest_NQR_line_MHz": 0.329}}}, "ground_state": {"method": "r²SCAN+U", "program": "dft", "energy_above_hull_meV_per_atom": 0, "magnetic_order": "antiferromagnetic", "kind_of_order_is_decided_in_this_method": false}, "notes_on_the_results": {"notes": ["By Löwdin's projections, V1's d orbitals hold 3.30 electrons, and dxy + dx²−y² − (dxz + dyz)/2 − dz² is −0.65, with z along the axis of Vzz; V2's d orbitals hold 3.32 electrons, and dxy + dx²−y² − (dxz + dyz)/2 − dz² is −0.66, with z along the axis of Vzz; V3's d orbitals hold 3.48 electrons, and dxy + dx²−y² − (dxz + dyz)/2 − dz² is +0.23, with z along the axis of Vzz. These counts move charge from anions to cations, so they compare only between sites with like neighbours, and to about 0.03 electron. A positive imbalance makes Vzz more positive, but uneven p orbitals, which aren't counted, often outweigh it.", "The gradients are those of the magnetic state, whose order, uneven filling of the orbitals or slight distortion can give a site a gradient or an asymmetry that the structure's symmetry forbids. Where it makes a site's atoms differ, the largest is given. Vzz runs from −7.20 to −6.89 at V2 and from −1.82 to −1.75 at O6. An NQR line leaves out the hyperfine field of that order, which would split it.", "The remaining notes are on the crystal's structure and ground state.", "The magnetic order is undecided, since the lowest states are too close to rank with confidence.", "In its magnetic order, a distortion strains the crystal by up to 0.3% and shifts atoms by up to 0.01 Å, which is averaged out in the structure that is given.", "The electrons with a U may settle in several states, and this is the lowest that a search found in this cell."]}, "run_times": {"this_property": ["r²SCAN+U single point with electric field gradients (52 atoms, 72 k-points, spin-polarised): 3.7 min on 16 vCPUs (AMD EPYC).", "r²SCAN+U single point (52 atoms, 72 k-points, spin-polarised): 4.8 min on 16 vCPUs (AMD EPYC).", "Together these used 2.3 vCPU-hours."]}}